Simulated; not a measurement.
{"formula": "Co2O3", "space_group": "R-3", "property": "effective masses", "method": {"name": "r²SCAN+U without spin–orbit coupling or phonons, as the bare bands' conductivity masses, averaged over each edge's carriers at 300 K", "program": "The DFT code and BoltzTraP2 26.3.1"}, "notes": ["A carrier's mass is the harmonic mean over directions.", "The distance to the next band is the least at one k-point, among the states within 0.1 eV of the edge.", "Coordinates of k are in the reciprocal axes of the conventional cell.", "The remaining notes are on the crystal's structure and ground state.", "In a compound of low-spin Fe, Co or Ni without moments, the gap in r²SCAN+U can be too wide as well as too narrow."], "caution": "Some of these results are doubtful; see the notes after them.", "structure": {"cell": {"a": 4.818, "c": 13.514}, "sites": [["Co", "3a", 0, 0, 0], ["Co", "3b", 0, 0, 0.5], ["Co", "6c", 0, 0, 0.1816], ["O", "18f", 0.0226, 0.371, 0.7597]], "relaxed_in": "r²SCAN+U (U = 2.3 eV on Co)", "starting_structure": "a calculated one from the Open Quantum Materials Database"}, "values": {"electron_mass_mₑ": 1.8, "electron_masses_by_direction_mₑ": {"in the ab plane": 2.1, "along c": 1.4}, "electron_density_of_states_mass_mₑ": 3.5, "effective_density_of_conduction_states_at_300_K_per_cm3": 1.6e+20, "conduction_bottom_at": "Γ", "distance_to_the_next_conduction_band_eV": 0.0, "hole_mass_mₑ": 5.5, "hole_masses_by_direction_mₑ": {"in the ab plane": 4.6, "along c": 9.6}, "hole_density_of_states_mass_mₑ": 20, "effective_density_of_valence_states_at_300_K_per_cm3": 2.2e+21, "valence_top_at": "near k = (0.04, 0.27, 1.15)", "distance_to_the_next_valence_band_eV": 0.01}, "ground_state": {"method": "r²SCAN+U", "program": "dft", "energy_above_hull_meV_per_atom": 114, "magnetic_order": "none"}, "notes_on_the_results": {"notes": ["Two bands meet at the conduction bottom, to within 5 meV.", "The remaining notes are on the crystal's structure and ground state.", "Another structure of this formula, one built by analogy with a form of Fe₂O₃, in space group R-3c, lies 70 meV per atom below the crystal."], "on_the_method": {"known_error": "We have no test on bands as narrow as its holes', whose masses depend strongly on the functional and the U, and whose real carriers often hop as small polarons."}}, "run_times": {"this_property": ["r²SCAN+U single point with band energies, 2 runs (10 atoms, 432 k-points): 8 s (bands at 1 k-point) and 14 s (bands at 114 k-points) on 4 vCPUs (Intel Xeon).", "r²SCAN+U single point with band energies, 4 runs (10 atoms, 432 k-points): from 6 s (bands at 259 k-points) to 10 s (bands at 320 k-points) on 16 vCPUs, summing to 34 s.", "BoltzTraP2, band interpolation and Boltzmann transport (10 atoms, 7 bands, 625 irreducible k-points): 14 s on 4 vCPUs (Intel Xeon).", "Together these used 11 vCPU-minutes."]}}